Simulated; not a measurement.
{"formula": "ZrV2Ga4", "space_group": "I4/mmm", "property": "plasma frequency and Fermi velocity", "method": {"name": "r²SCAN", "program": "The DFT code and BoltzTraP2 26.3.1", "known_error": "In our tests on 28 metals, its plasma frequencies missed the measured ones by 13% in the median and were mostly too high, most of all in the magnets Fe and FeSn, at 1.7 and 2.6 times the measured."}, "notes": ["BoltzTraP2 interpolated the bands from 1560 irreducible k-points. The sums over the Fermi surface are at 300 K, without spin–orbit coupling. The plasma frequency is Drude's, unscreened. All electrons are taken to have one mean free path λ, which isn't calculated. Correlations that make electrons heavier are left out.", "These are the figures of the magnetic order that is given, and can change much with that order."], "caution": "The crystal's structure or ground state is in some doubt; see the notes after the results.", "structure": {"cell": {"a": 6.453, "c": 5.219}, "sites": [["Zr", "2a", 0, 0, 0], ["V", "4d", 0, 0.5, 0.25], ["Ga", "8h", 0.3032, 0.3032, 0]], "relaxed_in": "r²SCAN", "starting_structure": "a calculated one from the Materials Project"}, "values": {"plasma_frequency_eV": 1.97, "rms_fermi_velocity_1e5_m_per_s": 3.74, "resistivity_times_mean_free_path_1e-16_ohm_m2": 48.2, "lowest_plasma_frequency_eV": 1.28, "highest_plasma_frequency_eV": 2.24, "resistivity_times_mean_free_path_along_best_axis_1e-16_ohm_m2": 37.3, "resistivity_times_mean_free_path_along_worst_axis_1e-16_ohm_m2": 117}, "ground_state": {"method": "r²SCAN", "program": "dft", "energy_above_hull_meV_per_atom": 0, "magnetic_order": "antiferromagnetic"}, "notes_on_the_results": {"notes": ["The plasma frequency is 2.24 eV in the ab plane and 1.28 along c, with a root mean square of 1.97.", "The resistivity times λ is 37.3 × 10⁻¹⁶ Ω m² in the ab plane and 117 along c, with a harmonic mean of 48.2.", "The remaining notes are on the crystal's structure and ground state.", "Only some starts reach its moments, and DFT often gives such a metal moments that the real one lacks, so this one's may not be real."]}, "run_times": {"this_property": ["r²SCAN single point with band energies, 10 runs (14 atoms, 384 k-points, spin-polarised): from 29 s (bands at 320 k-points) to 2.8 min (bands at 780 k-points) on 16 vCPUs, summing to 12 min.", "BoltzTraP2, band interpolation and Boltzmann transport, 5 runs (14 atoms): from 4 s (12 bands, 48 irreducible k-points) to 17 s (12 bands, 1,560 irreducible k-points) on 4 vCPUs (Intel Xeon), summing to 37 s.", "Together these used 3.3 vCPU-hours."]}}